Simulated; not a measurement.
{"formula": "Ba2InGaO5", "space_group": "Imma", "property": "point defect", "of": {"defect": "interstitial H"}, "method": {"name": "r²SCAN supercell at one k-point, searched from several starting structures in PBEsol, relaxed in VASP, given its energies by single points in our DFT code, corrected for its size, and set against HSE06's band edges", "program": "VASP 6.6.1 for the supercells' structures, with our DFT code for their energies, our DFT code for the band edges and the permittivity, and pydefect 0.10.1 for the correction", "known_error": "Hydrogen's levels were 0.07 eV from measured ones on average in eight semiconductors; formation energies were 0.5 eV off for Schottky and Frenkel pairs, nearly all in halides, and a like calculation of neutral oxygen vacancies was 0.8 eV off. All those tests but the oxygen vacancies' had VASP's energies for the supercells, and not our DFT code's. The cells weren't relaxed again in our DFT code, which would usually change the energies only slightly."}, "notes": ["Charges from +1 to −1 were calculated, in a supercell of 90 atoms whose images lie 12.2 Å apart. There, at one mean-value k-point, away from Γ, VASP relaxed eleven defect structures with PBEsol, and then, with r²SCAN, the best at each charge that the defect held. A relaxation stops, often at its first step in the second functional, once it is predicted to gain under 4 meV more in the first or 8 meV in the second, and that gain is counted. One that runs out of steps may have up to 50 meV left. The size correction (after Kumagai and Oba) uses a static permittivity of 14.2 to 20.0 by axis.", "Only its likeliest places were calculated, so a lower one may have been missed. Only the nearest neighbours are listed, so longer bonds may be left out. HSE06 often makes so wide a gap too narrow, by a few tenths of an eV or, in the widest, by over 2 eV, so levels may lie further from one edge or both than is given, and one just inside the true gap may be missed. The edges' error also passes into the formation energies of charged states, and of those with a shallow or localised carrier.", "The remaining notes are on the crystal's structure and ground state.", "The gap of an oxide of Zn, Cd, In or tetravalent Sn in r²SCAN is often half the real one."], "structure": {"cell": {"a": 5.939, "b": 15.535, "c": 6.136}, "sites": [["Ba", "8h", 0, 0.1191, 0.5057], ["In", "4a", 0, 0, 0], ["Ga", "4e", 0, 0.25, 0.0651], ["O", "4c", 0.25, 0.25, 0.25], ["O", "8g", 0.25, 0.0113, 0.25], ["O", "8h", 0, 0.1459, 0.9296]], "relaxed_in": "r²SCAN", "starting_structure": "a calculated one from the Materials Project"}, "values": {"host_band_gap_eV": 2.91, "stable_charges": [1, -1], "transition_levels": [{"charges": "+1/-1", "above_valence_band_eV": 2.38, "below_conduction_band_eV": 0.53}], "formation_energy_with_fermi_level_at_valence_band_top_eV": {"+1": -1.04, "-1": 3.72}, "formation_energy_with_fermi_level_in_mid_gap_eV": 0.42, "growth_for_these_energies": {"favours_the_defect": "most", "chemical_potentials_from_elements_at_0_K_eV": {"H": -0.71}, "in_equilibrium_with": ["H₂ gas at 1000 K and 1 bar"]}}, "ground_state": {"method": "r²SCAN", "program": "our DFT code", "energy_above_hull_meV_per_atom": 0, "magnetic_order": "none"}, "notes_on_the_results": {"notes": ["Aligned by the mean electrostatic potential, HSE06's valence-band top lies 0.60 eV below r²SCAN's, and its conduction-band bottom 0.23 eV above r²SCAN's, whose gap is 2.08 eV with the supercell's settings. Unless it is said below, a deep level stays put while those edges move, so its depth changes by that edge's shift.", "The formation energies and levels are from single points in our DFT code with r²SCAN, at the same k-point, on the structures that VASP relaxed: the perfect cell's and the defect's at charges of +1, 0 and −1. The elements' energies are our DFT code's too, as the chemical potentials are. The structures, the spins and the orbitals that decide which states count are VASP's. So are r²SCAN's own gap and band edges above.", "The level (+1/−1) takes more than one electron at once (negative U), and there the charge 0 lies 0.52 eV higher by a hydrogen-like estimate.", "At a charge of +1, it has 1 O at 0.98 Å. At a charge of −1, it has 1 Ga at 1.80 Å.", "H₂ is taken as no richer than at 1000 K and 1 bar, and all else is at 0 K. Steam and hydrogen's other gaseous compounds are counted only as solids at 0 K, so in a crystal that hydrogen reduces easily the true formation energy is higher. With the Fermi level less than 1.04 eV above the valence-band top its energy is below zero, so it would form until it had pushed the Fermi level back.", "The remaining notes are on the crystal's structure and ground state.", "The crystal's relaxation began in space group Ima2 with 18 atoms in the primitive cell, and ended within 0.03 Å of the higher symmetry of space group Imma."]}, "run_times": {"this_property": ["Our DFT code, r²SCAN single point, 6 runs: from 20 s (18 atoms, 32 k-points) to 2.5 min (91 atoms, 1 k-point, spin-polarised) on 4 vCPUs, summing to 7.1 min.", "Our DFT code, HSE06 single point (18 atoms, 32 k-points): 62 s on 16 vCPUs (AMD EPYC).", "Our DFT code, r²SCAN single point with band energies (18 atoms, 64 k-points, bands at 4 k-points): 27 s on 4 vCPUs (AMD EPYC).", "Our DFT code, r²SCAN DFPT Γ-point phonons, permittivity and Born charges with their ground state (18 atoms, 64 k-points, further k-points of its own for the field's response): 2.1 min on 16 vCPUs (Intel Xeon).", "pydefect, finite-size charge corrections, 11 runs: 2 to 3 s each on 4 vCPUs (AMD EPYC), summing to 27 s.", "Its runs, timed or not, include those on the perfect crystal, and any on an element, but not those behind its hull of competing phases."]}}